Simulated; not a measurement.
{"formula": "BaSnS2", "space_group": "Pmn2_1", "property": "spin–orbit splittings at the band edges", "method": {"name": "r²SCAN with spin–orbit coupling", "program": "dft", "known_error": "In our tests on 11 semiconductors with no atom heavier than tellurium, r²SCAN's split-off energies were typically 5% under the measured ones (in Carrier and Wei, arXiv:cond-mat/0403409), while its gaps are usually too narrow, and its spin splittings have had only one test against measurement (Sakano et al., arXiv:1205.3005)."}, "notes": ["The bands, and so the gap, were made self-consistent with spin–orbit coupling, with no atom moved.", "Coordinates of k are in the reciprocal axes of the conventional cell."], "caution": "The crystal's structure or ground state is in some doubt; see the notes after the results.", "structure": {"cell": {"a": 4.239, "b": 11.808, "c": 4.549}, "sites": [["Ba", "2a", 0, 0.1425, 0], ["Sn", "2a", 0, 0.6285, 0.1316], ["S", "2a", 0, 0.3954, 0.2823], ["S", "2a", 0, 0.8749, 0.9914]], "relaxed_in": "r²SCAN+rVV10", "starting_structure": "a calculated one from the Open Quantum Materials Database"}, "values": {"r²SCAN_gap_without_the_coupling_eV": 1.08, "r²SCAN_gap_with_the_coupling_eV": 1.05, "valence_top_at": "near k = (0, 0.5, 0.42)", "conduction_bottom_at": "near k = (0.01, 0.5, 0.42)", "valence_spin_splitting_meV": 0, "conduction_spin_splitting_meV": 26}, "measured": ["Measured on BaSnS2 (monoclinic, P21/c): band gap 2.4 eV."], "ground_state": {"method": "r²SCAN+rVV10", "program": "dft", "energy_above_hull_meV_per_atom": 106, "magnetic_order": "none"}, "notes_on_the_results": {"notes": ["Without the coupling, neither edge is a threefold level that lies clear of the other bands, so no split-off energy is given.", "Spins at the valence edge: the band's two branches lie within 1 meV of each other. The edge lies 0.115 Å⁻¹ from the zone-boundary point k = (0, 0.5, 0.5), where time reversal makes them meet, and 154 meV higher than the band there. That is more than the splitting, so the edge has been moved by something else, and no linear coefficient describes it.", "Spins at the conduction edge: the band's two branches lie 26 meV apart. The edge lies 0.108 Å⁻¹ from the zone-boundary point k = (0, 0.5, 0.5), where time reversal makes them meet, and 166 meV lower than the band there. That is more than the splitting, so the edge has been moved by something else, and no linear coefficient describes it.", "The remaining notes are on the crystal's structure and ground state.", "The crystal lies 106 meV per atom above another structure of this formula, a measured one (COD 2106986) in space group P2_1/c.", "At its size, the gap in r²SCAN+rVV10 is typically 20 to 40% too narrow, by our tests, and can be under half the real one."]}, "run_times": {"this_property": ["r²SCAN single point, 2 runs (8 atoms): 10 s (36 k-points) and 27 s (168 k-points) on 4 vCPUs (Intel Xeon).", "r²SCAN single point with band energies, 3 runs (8 atoms, 36 k-points): from 12 s (bands at 17 k-points) to 39 s (bands at 85 k-points) on 4 vCPUs, summing to 63 s.", "r²SCAN+SOC single point with band energies (8 atoms, 36 k-points, with a search for the band edges over many further k-points): 45 s on 16 vCPUs (Intel Xeon).", "Together these used 19 vCPU-minutes."]}}